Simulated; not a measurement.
{"film": "amorphous Ga–Zn oxide (Ga:Zn = 1:1)", "defect": "an oxygen vacancy", "method": "Plane-wave PAW DFT in VASP 6.6.1, with the potentials In_d, Ga_d_GW, Zn, O and H, at 450 eV, in a periodic amorphous cell of about 72 metal atoms, made self-consistent at the one k-point (¼, ¼, ¼). Each run begins with a rough one in PBEsol, which in a charged cell gives a BRMIX warning, as it starts from neutral atoms. Every run is a single point at a structure that r²SCAN relaxed in our DFT code, in a cell that a learned potential had quenched. A defect's structure is a minimum from a search about one site. It needn't be the lowest there, nor its charge the stable one. The cell has one defect for about 100 O, and a uniform background cancels any charge. Its O are matched to the perfect film's by the least movement, which also names any vacant site, and a distance from the defect is from the nearest of that site and its H. The O K edge is the absorption of X-rays by one O's 1s electron, in the dipole approximation, as the mean of three polarisations. The cell is made self-consistent, without spin, with a whole 1s electron or half of one taken from that O and from the cell, in the meta-GGA r²SCAN or LAK. With that density held, the empty levels are found at four special k-points. A line's energy is its level, plus the cost in total energy of the whole hole in the same functional, plus one constant for each method, which puts crystalline ZnO's highest peak at 537.6 eV, the median of seven published spectra, which span 1.1 eV. Lines are Gaussians, 1 eV wide at half height, and there are no vibrations or excitations of a second electron. Everything is for 528 to 548 eV. The edge is where the cross-section first reaches 0.25 Mb, the mean energy is weighted by it, and a peak is a maximum that stands out by 3% of the highest. An initial-state shift is the depth of r²SCAN's 1s level with no hole, less the mean in the perfect cell. For that, the levels of the half of the atoms that lie furthest from the defect are aligned with the perfect cell's. The O is the hydroxyl's, or at a vacancy the one within 4 Å whose level the vacancy changes most, up or down. It's compared with the O at the same site of the perfect film. A film's spectrum would be the mean over all its O. In, Ga and Zn count as bonded to O within 2.65, 2.35 and 2.5 Å, and to H within 2.45, 2.2 and 2.25, and H to O within 1.3.", "film's_making": "The film is modelled by 8 cubic, periodic and stoichiometric cells of 162 atoms, with no surface and no hydrogen of their own. A learned potential cooled each from a melt, at 10 K/ps from 1,900 to 700 K, at no pressure. r²SCAN relaxed the cells to zero pressure, though a cube keeps a shear stress of about 1 GPa, and aged them: it put a vacancy (neutral, and +2) or a proton at each O, or a hydride beside each metal atom, relaxed, undid that and relaxed again, and kept any form that was over 0.04 eV lower with no O–O or metal–metal bond. A wider search can still find lower ones. A sputtered or ALD film isn't made so, and its structure may differ.", "known_errors": "At three sites in r²SCAN with a whole hole, a 3×3×3 mesh in place of the four k-points changed the cross-section by 1% on average, and moved the edge and peaks by at most 0.1 eV, though a faint peak can come or go. No larger cell was tried, and no second code has repeated a spectrum.", "lab_check": "Six measured peaks of crystalline β-Ga₂O₃, In₂O₃ and Mg(OH)₂ were compared with our nearest ones. On the scale that we had fixed beforehand, from the highest peaks of ZnO and MgO, r²SCAN's with a whole hole were 1.0 eV off on average, or 30% of the peaks' spacing, which misses our bar of 15%. That matched different peaks of MgO, so after seeing the spectra we set the scale here on ZnO alone. On it the miss is 0.5 eV (15%) with a whole hole in either functional, which is no fresh test. Half a hole does as well on the oxides, but gives no separate first peak in the hydroxide. The heights weren't checked, and we found no measured spectrum of a film like these or of a defect.", "series": "O K edges: oxygen vacancies in amorphous Ga–Zn oxide (Ga:Zn = 1:1)", "cell": {"name": "cell 5, site 101", "atoms_with_no_defect": "Ga36 Zn36 O90", "side_Å": 12.7, "film's_density_g/cm³": 5.17}, "charge": "0", "metals_about_the_vacant_site_in_the_perfect_film": "Ga2Zn", "atoms_within_4_Å_of_the_defect_or_described_below,_by_their_numbers_in_this_cell,_xyz_in_Å": "the vacant site: 0.00 0.00 0.00; Ga 26: 0.17 0.82 1.46; Zn 70: 0.71 -1.46 0.98; O 81: -1.39 -0.71 -2.15; O 156: -0.95 2.38 1.15; O 119: -2.82 0.49 0.15; Ga 35: -2.33 0.81 -1.58; O 93: 1.04 1.06 -2.65; Ga 23: 0.24 -0.65 -2.96; O 135: 1.77 1.67 1.91; O 114: -0.79 0.49 3.04; O 120: 1.64 -2.99 0.54; O 96: 1.18 3.35 -0.46; Ga 18: -2.75 1.89 1.32; O 149: -1.69 2.53 -1.91; O 131: 1.38 -2.03 -2.74; Zn 63: 0.35 3.02 -2.12; O 75: -0.29 -2.47 2.86; Zn 43: 2.74 2.60 0.44; Zn 71: 3.02 0.81 -2.36", "about_this_form": ["The film doesn't go back once this defect is undone, so its changes include a lasting rearrangement."], "O": "atom 93", "is": "the most changed O within 4 Å", "neighbours_(and_how_many_O_each_metal_has)": "Ga at 1.92 Å (4 O), Zn at 2.00 Å (4 O), Zn at 2.01 Å (4 O), Zn at 2.15 Å (4 O)", "from_the_defect_Å": 3.04, "in_the_perfect_film": "Zn at 1.90 Å (5 O), Zn at 1.94 Å (4 O), Zn at 1.95 Å (4 O)", "moved_from_there_Å": 0.23, "initial-state_shift_in_r²SCAN_eV": 0.6, "of_which_the_change_from_the_perfect_film_eV": 1.11, "absorption_in_the_perfect_film": {"cross-section_in_Mb_at_every_0.5_eV_from_528_eV": {"r²SCAN, whole hole": "0.00 0.00 0.00 0.00 0.00 0.02 0.07 0.19 0.43 0.71 0.81 0.87 0.96 1.07 1.07 0.95 0.76 0.62 0.61 0.65 0.60 0.49 0.44 0.42 0.45 0.48 0.41 0.36 0.35 0.32 0.33 0.39 0.43 0.42 0.41 0.40 0.41 0.43 0.44 0.43 0.43", "r²SCAN, half a hole": "0.00 0.00 0.00 0.00 0.01 0.05 0.12 0.25 0.45 0.61 0.69 0.75 0.90 1.12 1.28 1.19 0.99 0.88 0.86 0.85 0.73 0.62 0.56 0.56 0.62 0.57 0.49 0.45 0.40 0.38 0.43 0.47 0.47 0.47 0.46 0.45 0.49 0.50 0.49 0.47 0.45", "LAK, whole hole": "0.00 0.00 0.00 0.00 0.01 0.03 0.09 0.23 0.49 0.73 0.80 0.88 0.97 1.04 0.99 0.86 0.71 0.62 0.63 0.64 0.57 0.46 0.41 0.42 0.45 0.47 0.40 0.35 0.33 0.30 0.33 0.39 0.42 0.40 0.38 0.39 0.41 0.43 0.43 0.43 0.42"}, "peaks_in_eV_(and_Mb)": {"r²SCAN, whole hole": "534.7 (1.09), 537.5 (0.65), 540.4 (0.48)", "r²SCAN, half a hole": "535.0 (1.28), 540.0 (0.62), 546.4 (0.50)", "LAK, whole hole": "534.5 (1.04), 537.4 (0.65), 540.3 (0.47), 544.0 (0.42)"}, "edge_eV": {"r²SCAN, whole hole": 531.66, "r²SCAN, half a hole": 531.51, "LAK, whole hole": 531.54}, "mean_energy_eV": {"r²SCAN, whole hole": 538.44, "r²SCAN, half a hole": 538.59, "LAK, whole hole": 538.38}}, "absorption_with_the_defect": {"cross-section_in_Mb_at_every_0.5_eV_from_528_eV": {"r²SCAN, whole hole": "0.00 0.00 0.00 0.00 0.00 0.00 0.00 0.03 0.09 0.24 0.66 1.15 1.18 1.08 1.14 1.10 0.99 0.94 0.92 0.78 0.74 0.73 0.60 0.48 0.40 0.38 0.39 0.35 0.31 0.32 0.32 0.32 0.32 0.34 0.40 0.44 0.45 0.43 0.40 0.35 0.34", "r²SCAN, half a hole": "0.00 0.00 0.00 0.00 0.00 0.00 0.01 0.05 0.12 0.26 0.56 0.90 1.00 1.05 1.18 1.26 1.19 1.17 1.10 1.03 1.09 1.03 0.83 0.66 0.57 0.56 0.52 0.45 0.40 0.39 0.37 0.38 0.39 0.44 0.48 0.49 0.50 0.49 0.45 0.41 0.40", "LAK, whole hole": "0.00 0.00 0.00 0.00 0.00 0.00 0.01 0.04 0.11 0.31 0.79 1.16 1.08 1.05 1.12 1.06 0.96 0.93 0.87 0.72 0.71 0.70 0.56 0.45 0.38 0.37 0.38 0.34 0.31 0.31 0.31 0.30 0.31 0.34 0.40 0.44 0.44 0.41 0.38 0.34 0.33"}, "peaks_in_eV_(and_Mb)": {"r²SCAN, whole hole": "533.7 (1.22), 535.1 (1.15), 545.9 (0.45)", "r²SCAN, half a hole": "535.4 (1.26), 538.1 (1.10), 546.0 (0.50)", "LAK, whole hole": "533.6 (1.17), 535.0 (1.12), 545.7 (0.45)"}, "edge_eV": {"r²SCAN, whole hole": 532.51, "r²SCAN, half a hole": 532.47, "LAK, whole hole": 532.4}, "mean_energy_eV": {"r²SCAN, whole hole": 538.43, "r²SCAN, half a hole": 538.74, "LAK, whole hole": 538.37}}, "change_from_the_perfect_film_eV": {"edge": {"r²SCAN, whole hole": 0.85, "r²SCAN, half a hole": 0.96, "LAK, whole hole": 0.86}, "mean energy": {"r²SCAN, whole hole": -0.01, "r²SCAN, half a hole": 0.14, "LAK, whole hole": -0.01}}, "run_times": ["r²SCAN ground state, with core levels and field gradients, in VASP, 2 runs (161 to 162 atoms): 550 to 818 s each on 16 vCPUs (AMD EPYC, Intel Xeon).", "r²SCAN single point with a core hole, and its absorption at that density, in VASP, 2 runs (161 to 162 atoms): 2,388 to 2,612 s each on 16 vCPUs (AMD EPYC, Intel Xeon).", "r²SCAN single point with half a core hole, and its absorption at that density, in VASP, 2 runs (161 to 162 atoms): 1,837 to 1,898 s each on 16 vCPUs (AMD EPYC, Intel Xeon).", "LAK single point with a core hole, and its absorption at that density, in VASP, 2 runs (161 to 162 atoms): 1,623 to 1,873 s each on 16 vCPUs (AMD EPYC, Intel Xeon).", "LAK ground state, with core levels and field gradients, in VASP, 2 runs (161 to 162 atoms): 467 to 539 s each on 16 vCPUs (Intel Xeon)."]}